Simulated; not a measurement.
{"formula": "RbZnSb", "space_group": "P-6m2", "property": "band gap", "method": {"name": "HSE06, without phonons or spin–orbit coupling, but for the values that name the coupling", "program": "dft", "known_error": "In our tests on 150 semiconductors to which it gave 1 to 4 eV, HSE06 missed the measured gap by 0.3 eV on average, and was up to about 1 eV too narrow in ionic ones."}, "notes": ["The change that spin–orbit coupling makes to the gap is from HSE06 made self-consistent with it.", "In our tests on 16 gaps under 4 eV, HSE06 with the coupling was 0.2 eV narrower than measured on average, and it can be 1 eV narrower in an ionic crystal."], "caution": "The crystal's structure or ground state is in some doubt; see the notes after the results.", "structure": {"cell": {"a": 4.519, "c": 5.588}, "sites": [["Rb", "1a", 0, 0, 0], ["Zn", "1d", "1/3", "2/3", 0.5], ["Sb", "1f", "2/3", "1/3", 0.5]], "relaxed_in": "r²SCAN+rVV10", "starting_structure": "a calculated one from the Alexandria database"}, "values": {"band_gap_eV": 1.19, "gap_type": "indirect", "valence_top_at": "A", "conduction_bottom_at": "Γ", "least_direct_gap_eV": 1.3, "least_direct_gap_at": "Γ", "band_gap_with_spin_orbit_eV": 0.97, "least_direct_gap_with_spin_orbit_eV": 1.09}, "ground_state": {"method": "r²SCAN+rVV10", "program": "dft", "energy_above_hull_meV_per_atom": 5, "band_gap_eV": 0.83, "band_gap_with_spin_orbit_eV": 0.65, "magnetic_order": "none"}, "notes_on_the_results": {"notes": ["The remaining notes are on the crystal's structure and ground state.", "The crystal lies 5 meV per atom above another structure of this formula, one built by analogy with a form of KZnSb, in space group P6_3/mmc."]}, "run_times": {"this_property": ["HSE06 single point with band energies, 2 runs (3 atoms): 7 s (48 k-points, bands at 1 k-point) and 15 s (180 k-points, bands at 3 k-points) on 16 vCPUs (Intel Xeon).", "HSE06+SOC single point with band energies (3 atoms, 48 k-points, bands at 1 k-point): 33 s on 16 vCPUs (Intel Xeon).", "Together these used 15 vCPU-minutes."]}}